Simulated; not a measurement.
{"formula": "BeP2", "space_group": "P4_12_12", "property": "infrared spectrum", "method": {"name": "r²SCAN, from the harmonic vibrations at Γ and the Born charges", "program": "dft", "known_error": "In our tests of r²SCAN on 200 measured infrared and Raman lines of 41 crystals, half of the frequencies were within 1.6% and nine in ten within 7%, soft ones worst, but no intensity was compared with a measurement."}, "notes": ["By symmetry, the optical modes are 9A1 + 9B1 + 9B2, seen in Raman spectra alone; 8A2, seen in infrared spectra alone; and 17E, seen in both Raman and infrared spectra.", "Only a few kinds of bond are examined in naming a mode's motion, so it may also stretch others.", "The lines are at their harmonic, transverse frequencies. Stability away from Γ wasn't calculated. Intensities are areas, averaged over directions and for a mole of the formula as it's written. A relative one has the largest as 100, and is null where symmetry forbids the line. Brackets give the direction of the field that is absorbed. Only the main shares of the kinetic energy are given.", "The remaining notes are on the crystal's structure and ground state.", "The gap in r²SCAN is typically 20 to 30% too narrow, by our tests."], "caution": "Some of these results are doubtful; see the notes after them.", "structure": {"cell": {"a": 4.798, "c": 17.114}, "sites": [["Be", "8b", 0.1467, 0.343, 0.303], ["P", "8b", 0.0083, 0.9827, 0.6257], ["P", "8b", 0.1696, 0.6798, 0.0525]], "relaxed_in": "r²SCAN", "starting_structure": "a guess, made by putting other elements into another crystal's structure, and relaxing or resizing it with learned potentials"}, "values": {"infrared_active_lines": 25, "strongest_line_cm-1": 559, "its_intensity_km_per_mol": 94.1, "total_intensity_km_per_mol": 272, "highest_polar_longitudinal_frequency_cm-1": 628, "lines": [{"frequency_cm-1": 91, "symmetry": "B1", "relative_intensity": null, "raman_active": true, "kinetic_energy": "P 90%"}, {"frequency_cm-1": 92, "symmetry": "A2 (∥ c)", "relative_intensity": 0, "raman_active": false, "kinetic_energy": "P 90%"}, {"frequency_cm-1": 100, "symmetry": "A1", "relative_intensity": null, "raman_active": true, "kinetic_energy": "P 89%"}, {"frequency_cm-1": 100, "symmetry": "B2", "relative_intensity": null, "raman_active": true, "kinetic_energy": "P 88%"}, {"frequency_cm-1": 137, "symmetry": "E (⊥ c)", "relative_intensity": 0, "raman_active": true, "kinetic_energy": "P 94%"}, {"frequency_cm-1": 151, "symmetry": "E (⊥ c)", "relative_intensity": 0, "raman_active": true, "kinetic_energy": "P 91%"}, {"frequency_cm-1": 188, "symmetry": "A1", "relative_intensity": null, "raman_active": true, "kinetic_energy": "P 94%"}, {"frequency_cm-1": 215, "symmetry": "E (⊥ c)", "relative_intensity": 1, "raman_active": true, "kinetic_energy": "P 89%"}, {"frequency_cm-1": 216, "symmetry": "B2", "relative_intensity": null, "raman_active": true, "kinetic_energy": "P 92%"}, {"frequency_cm-1": 233, "symmetry": "A1", "relative_intensity": null, "raman_active": true, "kinetic_energy": "P 81%, Be 19%"}, {"frequency_cm-1": 235, "symmetry": "B2", "relative_intensity": null, "raman_active": true, "kinetic_energy": "P 89%"}, {"frequency_cm-1": 240, "symmetry": "E (⊥ c)", "relative_intensity": 1, "raman_active": true, "kinetic_energy": "P 86%"}, {"frequency_cm-1": 251, "symmetry": "B1", "relative_intensity": null, "raman_active": true, "kinetic_energy": "P 94%"}, {"frequency_cm-1": 262, "symmetry": "A2 (∥ c)", "relative_intensity": 0, "raman_active": false, "kinetic_energy": "P 86%"}, {"frequency_cm-1": 265, "symmetry": "E (⊥ c)", "relative_intensity": 0, "raman_active": true, "kinetic_energy": "P 84%, Be 16%"}, {"frequency_cm-1": 266, "symmetry": "E (⊥ c)", "relative_intensity": 0, "raman_active": true, "kinetic_energy": "P 84%, Be 16%"}, {"frequency_cm-1": 270, "symmetry": "A1", "relative_intensity": null, "raman_active": true, "kinetic_energy": "P 84%, Be 16%"}, {"frequency_cm-1": 282, "symmetry": "B2", "relative_intensity": null, "raman_active": true, "kinetic_energy": "P 79%, Be 21%"}, {"frequency_cm-1": 284, "symmetry": "B1", "relative_intensity": null, "raman_active": true, "kinetic_energy": "P 88%"}, {"frequency_cm-1": 315, "symmetry": "B1", "relative_intensity": null, "raman_active": true, "kinetic_energy": "P 92%"}, {"frequency_cm-1": 349, "symmetry": "E (⊥ c)", "relative_intensity": 0, "raman_active": true, "kinetic_energy": "P 96%"}, {"frequency_cm-1": 359, "symmetry": "A2 (∥ c)", "relative_intensity": 4, "raman_active": false, "kinetic_energy": "P 98%"}, {"frequency_cm-1": 414, "symmetry": "B1", "relative_intensity": null, "raman_active": true, "kinetic_energy": "P 93%", "motion": "stretches P–P"}, {"frequency_cm-1": 421, "symmetry": "E (⊥ c)", "relative_intensity": 2, "raman_active": true, "kinetic_energy": "P 96%", "motion": "stretches P–P"}, {"frequency_cm-1": 424, "symmetry": "A1", "relative_intensity": null, "raman_active": true, "kinetic_energy": "P 96%", "motion": "stretches P–P"}, {"frequency_cm-1": 444, "symmetry": "B2", "relative_intensity": null, "raman_active": true, "kinetic_energy": "P 91%", "motion": "stretches P–P"}, {"frequency_cm-1": 453, "symmetry": "E (⊥ c)", "relative_intensity": 3, "raman_active": true, "kinetic_energy": "P 95%", "motion": "stretches P–P"}, {"frequency_cm-1": 460, "symmetry": "A2 (∥ c)", "relative_intensity": 2, "raman_active": false, "kinetic_energy": "P 97%", "motion": "stretches P–P"}, {"frequency_cm-1": 463, "symmetry": "B2", "relative_intensity": null, "raman_active": true, "kinetic_energy": "P 94%", "motion": "stretches P–P"}, {"frequency_cm-1": 470, "symmetry": "B1", "relative_intensity": null, "raman_active": true, "kinetic_energy": "P 99%", "motion": "stretches P–P"}, {"frequency_cm-1": 471, "symmetry": "E (⊥ c)", "relative_intensity": 0, "raman_active": true, "kinetic_energy": "P 96%", "motion": "stretches P–P"}, {"frequency_cm-1": 476, "symmetry": "E (⊥ c)", "relative_intensity": 0, "raman_active": true, "kinetic_energy": "P 98%", "motion": "stretches P–P"}, {"frequency_cm-1": 478, "symmetry": "A1", "relative_intensity": null, "raman_active": true, "kinetic_energy": "P 99%", "motion": "stretches P–P"}, {"frequency_cm-1": 482, "symmetry": "A2 (∥ c)", "relative_intensity": 0, "raman_active": false, "kinetic_energy": "P 97%", "motion": "stretches P–P"}, {"frequency_cm-1": 525, "symmetry": "B1", "relative_intensity": null, "raman_active": true, "kinetic_energy": "Be 86%", "motion": "stretches Be–P"}, {"frequency_cm-1": 532, "symmetry": "E (⊥ c)", "relative_intensity": 3, "raman_active": true, "kinetic_energy": "Be 84%, P 16%", "motion": "stretches Be–P"}, {"frequency_cm-1": 544, "symmetry": "A1", "relative_intensity": null, "raman_active": true, "kinetic_energy": "Be 81%, P 19%", "motion": "stretches Be–P"}, {"frequency_cm-1": 545, "symmetry": "A2 (∥ c)", "relative_intensity": 3, "raman_active": false, "kinetic_energy": "Be 82%, P 18%", "motion": "stretches Be–P"}, {"frequency_cm-1": 558, "symmetry": "B2", "relative_intensity": null, "raman_active": true, "kinetic_energy": "Be 83%, P 17%", "motion": "stretches Be–P"}, {"frequency_cm-1": 559, "symmetry": "E (⊥ c)", "relative_intensity": 100, "raman_active": true, "kinetic_energy": "Be 80%, P 20%", "motion": "stretches Be–P"}, {"frequency_cm-1": 567, "symmetry": "B1", "relative_intensity": null, "raman_active": true, "kinetic_energy": "Be 83%, P 17%", "motion": "stretches Be–P"}, {"frequency_cm-1": 569, "symmetry": "E (⊥ c)", "relative_intensity": 11, "raman_active": true, "kinetic_energy": "Be 84%, P 16%", "motion": "stretches Be–P"}, {"frequency_cm-1": 575, "symmetry": "E (⊥ c)", "relative_intensity": 4, "raman_active": true, "kinetic_energy": "Be 85%", "motion": "stretches Be–P"}, {"frequency_cm-1": 576, "symmetry": "A1", "relative_intensity": null, "raman_active": true, "kinetic_energy": "Be 81%, P 19%", "motion": "stretches Be–P"}, {"frequency_cm-1": 579, "symmetry": "A2 (∥ c)", "relative_intensity": 2, "raman_active": false, "kinetic_energy": "Be 90%", "motion": "stretches Be–P"}, {"frequency_cm-1": 580, "symmetry": "B2", "relative_intensity": null, "raman_active": true, "kinetic_energy": "Be 77%, P 23%", "motion": "stretches Be–P"}, {"frequency_cm-1": 611, "symmetry": "A1", "relative_intensity": null, "raman_active": true, "kinetic_energy": "Be 82%, P 18%", "motion": "stretches Be–P"}, {"frequency_cm-1": 617, "symmetry": "E (⊥ c)", "relative_intensity": 53, "raman_active": true, "kinetic_energy": "Be 78%, P 22%", "motion": "stretches Be–P"}, {"frequency_cm-1": 619, "symmetry": "A2 (∥ c)", "relative_intensity": 93, "raman_active": false, "kinetic_energy": "Be 85%, P 15%", "motion": "stretches Be–P"}, {"frequency_cm-1": 621, "symmetry": "B1", "relative_intensity": null, "raman_active": true, "kinetic_energy": "Be 86%", "motion": "stretches Be–P"}, {"frequency_cm-1": 626, "symmetry": "B2", "relative_intensity": null, "raman_active": true, "kinetic_energy": "Be 74%, P 26%", "motion": "stretches Be–P"}, {"frequency_cm-1": 627, "symmetry": "E (⊥ c)", "relative_intensity": 4, "raman_active": true, "kinetic_energy": "Be 84%, P 16%", "motion": "stretches Be–P"}]}, "ground_state": {"method": "r²SCAN", "program": "dft", "energy_above_hull_meV_per_atom": 22, "magnetic_order": "none"}, "notes_on_the_results": {"notes": ["The second strongest line, at 619 cm⁻¹, is 93% as strong as the strongest, so a small error could make them change places.", "The Born charges, as means over directions and each element's atoms, are 0.76 for Be and −0.38 for P. A line's dipole needn't follow from the mean Born charges, since their principal values run from 0.47 to 1.12 for Be and from −0.93 to 0.08 for P.", "The remaining notes are on the crystal's structure and ground state.", "The crystal lies 22 meV per atom above another structure of this formula, one from the Materials Project in space group C2/c."]}, "run_times": {"this_property": ["r²SCAN DFPT Γ-point phonons, permittivity and Born charges with their ground state (24 atoms, 36 k-points, further k-points of its own for the field's response): 62 s on 16 vCPUs (AMD EPYC)."]}}